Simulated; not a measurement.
{"material": "amorphous Ta₆₆Ge₂₃Ti₁₁ oxide", "family": "optical oxide films and glasses", "design": {"base": "Ta", "second": "Ge", "second_percent": 23, "third": "Ti", "third_percent": 11, "fourth": null, "fourth_percent": 0}, "nominal_atomic_percent": {"Ge": 6.91, "O": 69.97, "Ta": 19.82, "Ti": 3.3}, "method": "One cell of this glass, which learned potentials quenched from the melt and DFT then relaxed. One cell's values scatter about the glass's. Springs kept the hot anions from pairing. So fast a quench leaves more disorder than a real glass has, and the composition may really crystallise or unmix. VASP then calculated the cells in r²SCAN+rVV10 at one k-point, without spin. A cell counts as relaxed if no force is over 0.15 eV/Å. A learned potential proposes how the ions follow a strain or a field, and directions in which it slides are pinned. That can leave one cell's modulus a fifth too high. The moduli are Voigt's averages, an upper bound. Neighbours are counted within 1.32 times the cation's usual distance to its three nearest anions, and their means are over the cations. The mean bond length averages each kind of bond's median. The formation energy is from the elements' crystals and molecules, whose runs had their own cutoff and k-meshes, with no correction. The electrons' responses are plain r²SCAN's. The spectrum is of independent electrons on a finer mesh, with the empty bands raised by HSE06's shift. Tauc's line is fitted where α is 30,000 to 200,000 per cm, and no gap is given where it ends well below the cells' lowest transitions. The index is at 633 nm, from ε∞ in a finite field, with that spectrum's dispersion.", "check_against_measurements": {"summary": "Against measurements on dense films and bulk glasses of oxides and oxynitrides, this method's mean error, and its root-mean-square error in a change, were: density 1% low and 5% (45 cases); Young's modulus 18% low and 21% (29 cases); index 1% high and 3% (34 cases); dielectric constant κ 3% low and 37% (76 cases); Tauc gap 13% low and 23% (31 cases, and 1 with no value). Over amorphous materials of all sorts, they were 1% high and 2% for 50 bond lengths, and 1% high and 13% for 53 coordination numbers. No formation energy or thermal conductivity was compared.", "properties": {"density": {"bar": "met", "least_change_taken_as_resolved": "12%"}, "Young's modulus": {"bar": "missed, with an error in a change of 21% (23% among films), against a bar of 11% and 64% for predicting no change", "least_change_taken_as_resolved": "26%"}, "refractive index": {"bar": "missed, with an error in a change of 4.1% among films, against a bar of 3.5% and 19% for predicting no change", "least_change_taken_as_resolved": "7%"}, "dielectric constant κ": {"bar": "missed, with an error in a change of 37% (45% among films), against a bar of 15% and 90% for predicting no change", "least_change_taken_as_resolved": "57%"}, "Tauc gap": {"bar": "missed, with an error in a change of 23%, against a bar of 9% and 39% for predicting no change", "least_change_taken_as_resolved": "26%"}, "mean bond length": {"bar": "missed, with an error in a change of 2.7% among films, against a bar of 2% and 22% for predicting no change", "least_change_taken_as_resolved": "4%"}, "mean coordination number": {"bar": "missed, with an error in a change of 13% (15% among films), against a bar of 10% and 69% for predicting no change", "least_change_taken_as_resolved": "17%"}}}, "atoms_in_the_cell": {"Ge": 7, "O": 70, "Ta": 20, "Ti": 3}, "density_g_per_cm3": 6.666, "youngs_modulus_gpa": 74.807, "mean_coordination": 5.3, "mean_bond_length_angstrom": 1.897, "formation_energy_ev_per_atom": -2.775, "static_dielectric_constant": 21.863, "refractive_index": 2.072, "tauc_gap_ev": 4.882, "bulk_modulus_gpa": 72.166, "shear_modulus_gpa": 28.181, "electronic_dielectric_constant": 4.127, "hse06_gap_between_levels_at_gamma_ev": 4.899, "failures": [], "structure_from_the_learned_potential": {"cubic_cell_side_angstrom": 11.068, "positions_angstrom": {"Ge": [[4.464, 2.82, 10.547], [3.202, 7.45, 8.315], [10.617, 8.756, 3.326], [2.002, 8.35, 4.234], [7.992, 3.442, 6.638], [1.802, 2.572, 4.136], [10.974, 8.395, 9.365]], "O": [[3.686, 0.437, 7.073], [4.005, 10.059, 9.404], [0.494, 9.451, 10.622], [10.799, 1.711, 0.482], [3.151, 9.067, 0.673], [0.663, 3.733, 4.706], [1.249, 3.957, 0.762], [10.631, 5.696, 3.105], [8.977, 6.585, 7.772], [7.423, 6.328, 1.077], [10.662, 9.129, 7.811], [0.168, 7.896, 4.78], [8.266, 8.507, 5.29], [2.906, 3.64, 3.313], [1.951, 8.499, 8.92], [0.951, 5.337, 6.776], [3.972, 5.342, 0.981], [6.596, 8.803, 9.98], [2.573, 5.856, 8.606], [8.991, 10.778, 0.965], [3.394, 3.748, 9.582], [0.096, 4.266, 9.313], [1.739, 2.839, 7.461], [5.702, 2.898, 3.14], [4.129, 10.823, 3.274], [2.58, 1.461, 5.19], [5.248, 10.691, 0.618], [8.02, 2.787, 5.014], [9.527, 3.661, 7.416], [7.43, 5.669, 9.715], [1.723, 6.699, 0.316], [7.177, 4.968, 6.56], [2.259, 0.658, 0.113], [9.845, 10.288, 3.61], [9.227, 8.234, 9.921], [7.404, 10.982, 4.579], [7.12, 8.087, 7.45], [1.198, 1.612, 2.803], [7.327, 0.574, 10.243], [5.451, 1.328, 5.465], [4.992, 7.674, 1.536], [3.725, 7.668, 6.708], [5.011, 1.498, 9.498], [7.993, 6.16, 4.039], [9.792, 5.738, 5.738], [0.059, 6.64, 9.23], [9.387, 8.012, 2.34], [6.193, 10.767, 7.874], [2.343, 9.752, 5.315], [4.341, 7.295, 9.706], [3.651, 5.08, 6.116], [0.222, 0.681, 6.38], [3.786, 8.161, 3.85], [9.878, 5.63, 0.504], [6.015, 6.938, 5.454], [7.69, 1.274, 2.543], [4.775, 5.48, 3.559], [5.336, 9.713, 5.621], [2.126, 6.507, 4.508], [9.886, 0.682, 9.178], [5.85, 3.668, 0.322], [3.6, 2.602, 1.008], [7.123, 2.271, 7.578], [8.545, 3.017, 10.591], [1.216, 8.94, 2.75], [6.636, 9.476, 2.495], [8.621, 10.793, 6.935], [4.551, 3.179, 7.434], [1.492, 0.138, 8.637], [8.306, 4.211, 1.968]], "Ta": [[5.842, 10.512, 9.822], [4.777, 9.522, 1.975], [7.234, 9.805, 6.158], [9.055, 1.158, 10.731], [4.441, 4.062, 2.378], [7.896, 6.652, 5.931], [0.374, 5.628, 4.767], [7.588, 4.497, 0.25], [2.962, 4.251, 7.697], [10.467, 5.271, 7.807], [0.452, 5.375, 10.84], [1.434, 2.094, 1.025], [3.913, 10.81, 5.179], [8.789, 6.111, 2.373], [2.244, 10.163, 10.128], [4.263, 6.587, 5.066], [8.2, 10.554, 2.669], [3.624, 7.093, 0.359], [5.388, 1.539, 7.434], [7.739, 7.461, 9.188]], "Ti": [[10.29, 10.877, 7.61], [6.83, 1.799, 4.12], [1.831, 1.081, 7.095]]}}, "structure_relaxed_by_dft": {"cubic_cell_side_angstrom": 11.033, "positions_angstrom": {"Ge": [[4.378, 2.777, 10.482], [3.226, 7.448, 8.269], [10.572, 8.82, 3.337], [2.024, 8.361, 4.164], [7.994, 3.405, 6.557], [1.742, 2.593, 4.167], [10.976, 8.362, 9.318]], "O": [[3.676, 0.451, 7.072], [4.011, 9.952, 9.385], [0.516, 9.407, 10.604], [10.851, 1.659, 0.42], [3.187, 8.939, 0.711], [0.631, 3.825, 4.655], [1.293, 3.901, 0.805], [10.431, 5.792, 3.131], [8.88, 6.47, 7.897], [7.711, 6.583, 0.39], [10.653, 9.105, 7.759], [0.171, 7.905, 4.751], [8.25, 8.505, 5.309], [2.883, 3.577, 3.277], [1.959, 8.471, 8.905], [0.939, 5.434, 6.727], [4.056, 5.247, 0.919], [6.594, 8.786, 9.973], [2.618, 5.832, 8.589], [9.011, 10.719, 1.006], [3.199, 3.609, 9.549], [0.094, 4.221, 9.283], [1.661, 2.895, 7.347], [5.668, 2.806, 3.122], [4.157, 10.809, 3.26], [2.576, 1.5, 5.204], [5.235, 10.602, 0.667], [8.059, 2.692, 4.959], [9.536, 3.637, 7.327], [7.168, 5.383, 9.397], [1.791, 6.622, 0.329], [7.172, 4.92, 6.386], [2.314, 0.507, 0.36], [9.833, 10.346, 3.708], [9.24, 8.234, 9.864], [7.333, 10.903, 4.545], [7.136, 8.065, 7.503], [1.063, 1.61, 2.884], [7.305, 0.604, 10.247], [5.432, 1.335, 5.472], [5.081, 7.559, 1.475], [3.653, 7.653, 6.627], [4.942, 1.441, 9.465], [7.984, 6.342, 3.969], [9.734, 5.847, 5.77], [0.093, 6.598, 9.229], [9.251, 8.204, 2.325], [6.169, 10.742, 7.881], [2.349, 9.744, 5.252], [4.417, 7.247, 9.616], [3.632, 5.057, 6.056], [0.269, 0.649, 6.422], [3.807, 8.153, 3.724], [9.953, 5.527, 0.634], [5.984, 6.951, 5.458], [7.651, 1.197, 2.494], [4.76, 5.438, 3.539], [5.292, 9.686, 5.622], [2.126, 6.524, 4.431], [9.846, 0.576, 9.176], [5.816, 3.57, 0.176], [3.595, 2.542, 1.016], [7.115, 2.279, 7.555], [8.584, 3.013, 10.702], [1.189, 8.946, 2.695], [6.608, 9.338, 2.533], [8.541, 10.823, 6.848], [4.571, 3.222, 7.474], [1.614, 0.269, 8.771], [7.719, 4.629, 1.923]], "Ta": [[5.818, 10.482, 9.858], [4.76, 9.388, 2.024], [7.139, 9.702, 6.268], [9.061, 1.103, 10.757], [4.45, 3.989, 2.374], [7.861, 6.683, 5.991], [0.343, 5.715, 4.778], [7.482, 4.487, 0.03], [2.944, 4.232, 7.65], [10.423, 5.261, 7.804], [0.516, 5.299, 10.823], [1.471, 2.032, 1.113], [3.905, 10.84, 5.145], [8.738, 6.246, 2.291], [2.272, 10.114, 10.172], [4.251, 6.563, 5.017], [8.171, 10.425, 2.727], [3.691, 7.003, 0.313], [5.379, 1.541, 7.435], [7.71, 7.309, 9.469]], "Ti": [[10.175, 10.826, 7.552], [6.84, 1.709, 4.087], [1.844, 1.104, 7.162]]}}, "run_times": ["melt and quench on the learned potential PET-MAD-S 1.6 (with VASP's single points, to correct its pressure), 6 runs (100 to 103 atoms): 5,986 to 12,760 s each on 4 vCPUs (AMD EPYC, Intel Xeon).", "r²SCAN+rVV10 relaxation in VASP, 6 runs (100 to 103 atoms): 808 to 4,603 s each on 16 vCPUs (AMD EPYC, Intel Xeon).", "r²SCAN response to a field in VASP, 4 runs (100 to 103 atoms): 1,434 to 4,194 s each on 16 vCPUs (AMD EPYC, Intel Xeon).", "r²SCAN+rVV10 force constants in VASP, 4 runs (100 to 103 atoms): 1,056 to 1,760 s each on 16 vCPUs (AMD EPYC, Intel Xeon).", "r²SCAN+rVV10 elastic constants in VASP, 6 runs (100 to 103 atoms): 1,751 to 3,271 s each on 16 vCPUs (AMD EPYC, Intel Xeon).", "HSE06 levels in VASP, 4 runs (100 to 103 atoms): 310 to 431 s each on 16 vCPUs (AMD EPYC).", "r²SCAN optical spectrum in VASP, 4 runs (100 to 103 atoms): 807 to 1,716 s each on 16 vCPUs (AMD EPYC, Intel Xeon)."]}